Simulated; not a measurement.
{"material": "CdS₀.₇₅Te₀.₂₅/AlP₀.₂₅Sb₀.₇₅ on MgS₀.₆₂₅Te₀.₃₇₅(110)", "family": "junctions between semiconductors of different families", "design": {"substrate": "MgS0.625Te0.375", "face": "110", "first": "CdS0.75Te0.25", "second": "AlP0.25Sb0.75"}, "junction": "CdS₀.₇₅Te₀.₂₅/AlP₀.₂₅Sb₀.₇₅ on MgS₀.₆₂₅Te₀.₃₇₅(110)", "substrate": "MgS0.625Te0.375", "face": "110", "method": "VASP 6.6.1, with our DFT code for an unfolding. Each layer is strained to the substrate's lattice and relaxed in r²SCAN+rVV10. Its band edges are HSE06's, plus the shift that spin–orbit coupling gives the valence edge in r²SCAN. A superlattice of the two, relaxed in r²SCAN, lines them up. An alloy's conduction edge is the centre of its lowest unfolded valley. In the second layer, high levels have a lower weight in that centre, which falls to nothing between 1.2 and 1.6 eV above the mean energy of the lower half of the valley's weight. In both layers, the small cell gives only each valley's mean over its equivalent points, which is split as the same strain splits it in the parent crystals, by their HSE06 runs. A parent with no gap, or with no run under this sign of strain, takes a similar crystal's splitting. An alloy's valence edge comes from the centre of its cell's three top levels, split again by the standard three-band formula, with its parents' calculated splitting under this strain and the cell's own strength of spin–orbit coupling. In the first layer, our DFT code unfolded the small cell's top levels in HSE06, to see which belong to Γ. In the first layer, the highest three do.", "check_against_measurements": {"summary": "Against 14 measured junctions between families, the barrier for holes missed by 0.38 eV on average and by up to 0.75. Ten have germanium or its tin alloy as one side, six of them from one laboratory, and all ten steps came out too large in size. Only two join a III–V to a II–VI, and both came out about 0.2 eV too small. The other two, with silicon and copper chloride, came out 0.6 eV too small, and silicon-rich layers were left out of these rules after that was seen. Ten were measured on (001), where the offset depends on the interface's make-up, and all were calculated on (110). Barriers for electrons missed by 0.34 on average, their changes were no better than predicting none, and the gaps weren't scored.", "properties": {"barrier for holes": {"bar": "missed, with values 0.38 eV off on average against a bar of 0.34, though its error in a change is 0.17 where predicting no change has 0.49", "least_change_taken_as_resolved": "0.65 eV"}}, "failed": {"barrier for electrons": "an error in a change of 0.34 eV, against a bar of 0.17 and 0.33 for predicting no change"}}, "limits": "The atoms are at rest and the interfaces abrupt. Each layer is taken as coherent and uniform, whether or not it could be grown so. This method's gaps are mostly too small, by up to about 0.3 eV in cubic III–V compounds, 0.5 in cubic II–VI ones and 0.9 in ZnO, so it can close a narrow gap that is really open. Real interfaces between families mix and dope each other, which is left out. Against the centre of the top levels in cells of 256 atoms, in r²SCAN without spin–orbit coupling, an alloy's valence edge was mostly within 0.04 eV, but up to 0.12 too low in alloys of very unlike anions, whose highest, partly localised level lay up to 0.18 above it. The small cell also mixes the valleys, so the conduction edge can lie 0.3 eV or more above the cell's lowest level, and is then uncertain by about 0.1. The check against measurements was made without the lower weight of high levels or the parents' splitting of the valleys, so it doesn't test those steps.", "definition": "A barrier is the step in energy that a carrier meets in passing from the first layer into the second, as the mean of the superlattice's two interfaces. For electrons it is the second layer's conduction edge less the first's, and for holes the first layer's valence edge less the second's.", "barriers_eV": {"HSE06": {"electrons": 0.885, "holes": -0.917}, "HSE06 with spin–orbit coupling": {"electrons": 0.885, "holes": -0.957}}, "alignment_as_calculated": "of type II, with electrons in the first layer and holes in the second, whose edges lie 0.46 eV apart (within the method's error of touching)", "first_layer": {"material": "CdS0.75Te0.25", "cell": "one special quasirandom structure of 32 atoms", "unstrained_a_by_Vegards_law_A": 6.029, "mean_strain_in_plane_percent": -1.33, "strain_along_growth_axis_percent": 1.3, "mean_tensile_stress_in_plane_GPa": -0.9, "mean_bond_lengths_A": {"Cd–S": 2.547, "Cd–Te": 2.776}, "band_gap_eV": {"HSE06": 1.539, "HSE06 with spin–orbit coupling": 1.415}, "HSE06_valleys_above_conduction_edge_eV": {"Γ": [0.0], "L": [1.83, 1.83, 1.64, 1.64], "X": [2.17, 2.17, 2.05], "Δ": [2.28, 2.28, 2.17]}, "splitting_of_top_two_valence_bands_from_its_parents_under_this_strain_eV": 0.067, "small_cells_own_highest_level_above_the_valence_edge_eV": 0.216, "structure_before_relaxing": {"cell_A": [[8.413, 0.0, 0.0], [0.0, 11.898, 0.0], [0.0, 0.0, 8.595]], "symbols": ["Cd", "S", "Cd", "S", "Cd", "S", "Cd", "S", "Cd", "S", "Cd", "S", "Cd", "Te", "Cd", "S", "Cd", "S", "Cd", "S", "Cd", "Te", "Cd", "Te", "Cd", "S", "Cd", "S", "Cd", "Te", "Cd", "S"], "positions_A": [[0.0, 0.0, 1.074], [0.0, 1.487, 3.223], [2.103, 2.974, 3.223], [2.103, 4.462, 1.074], [0.0, 0.0, 5.372], [0.0, 1.487, 7.521], [2.103, 2.974, 7.521], [2.103, 4.462, 5.372], [0.0, 5.949, 1.074], [0.0, 7.436, 3.223], [2.103, 8.924, 3.223], [2.103, 10.411, 1.074], [0.0, 5.949, 5.372], [0.0, 7.436, 7.521], [2.103, 8.924, 7.521], [2.103, 10.411, 5.372], [4.207, 0.0, 1.074], [4.207, 1.487, 3.223], [6.31, 2.974, 3.223], [6.31, 4.462, 1.074], [4.207, 0.0, 5.372], [4.207, 1.487, 7.521], [6.31, 2.974, 7.521], [6.31, 4.462, 5.372], [4.207, 5.949, 1.074], [4.207, 7.436, 3.223], [6.31, 8.924, 3.223], [6.31, 10.411, 1.074], [4.207, 5.949, 5.372], [4.207, 7.436, 7.521], [6.31, 8.924, 7.521], [6.31, 10.411, 5.372]]}, "structure_after_relaxing": {"cell_A": [[8.413, 0.0, 0.0], [0.0, 11.898, 0.0], [0.0, 0.0, 8.637]], "symbols": ["Cd", "S", "Cd", "S", "Cd", "S", "Cd", "S", "Cd", "S", "Cd", "S", "Cd", "Te", "Cd", "S", "Cd", "S", "Cd", "S", "Cd", "Te", "Cd", "Te", "Cd", "S", "Cd", "S", "Cd", "Te", "Cd", "S"], "positions_A": [[0.015, 0.023, 1.09], [0.036, 1.413, 3.214], [2.088, 2.91, 3.234], [2.08, 4.392, 1.153], [-0.002, 0.068, 5.382], [0.045, 1.417, 7.578], [1.97, 3.121, 7.559], [2.08, 4.382, 5.325], [0.005, 5.866, 1.249], [0.02, 7.482, 3.198], [2.091, 8.939, 3.228], [2.063, 10.431, 1.171], [0.145, 6.015, 5.234], [0.019, 7.459, 7.594], [2.106, 9.278, 7.556], [2.065, 10.45, 5.302], [4.198, -0.135, 1.238], [4.163, 1.432, 3.21], [6.313, 2.754, 3.104], [6.328, 4.408, 1.177], [4.212, -0.082, 5.23], [4.175, 1.414, 7.576], [6.461, 2.982, 7.728], [6.326, 4.388, 5.338], [4.196, 5.833, 1.231], [4.185, 7.475, 3.2], [6.321, 8.9, 3.241], [6.351, 10.43, 1.17], [4.054, 5.98, 5.248], [4.189, 7.458, 7.594], [6.309, 9.243, 7.546], [6.35, 10.444, 5.299]]}}, "second_layer": {"material": "AlP0.25Sb0.75", "cell": "one special quasirandom structure of 32 atoms", "unstrained_a_by_Vegards_law_A": 5.989, "mean_strain_in_plane_percent": -0.67, "strain_along_growth_axis_percent": 0.29, "mean_tensile_stress_in_plane_GPa": -0.8, "mean_bond_lengths_A": {"Al–P": 2.424, "Al–Sb": 2.644}, "band_gap_eV": {"HSE06": 1.507, "HSE06 with spin–orbit coupling": 1.343}, "HSE06_valleys_above_conduction_edge_eV": {"X": [0.05, 0.05, 0.0], "Δ": [0.11, 0.11, 0.06], "L": [0.58, 0.58, 0.48, 0.48], "Γ": [0.84]}, "splitting_of_top_two_valence_bands_from_its_parents_under_this_strain_eV": 0.057, "small_cells_own_highest_level_above_the_valence_edge_eV": 0.014, "structure_before_relaxing": {"cell_A": [[8.413, 0.0, 0.0], [0.0, 11.898, 0.0], [0.0, 0.0, 8.504]], "symbols": ["Al", "P", "Al", "P", "Al", "Sb", "Al", "Sb", "Al", "Sb", "Al", "P", "Al", "Sb", "Al", "P", "Al", "Sb", "Al", "Sb", "Al", "Sb", "Al", "Sb", "Al", "Sb", "Al", "Sb", "Al", "Sb", "Al", "Sb"], "positions_A": [[0.0, 0.0, 1.063], [0.0, 1.487, 3.189], [2.103, 2.974, 3.189], [2.103, 4.462, 1.063], [0.0, 0.0, 5.315], [0.0, 1.487, 7.441], [2.103, 2.974, 7.441], [2.103, 4.462, 5.315], [0.0, 5.949, 1.063], [0.0, 7.436, 3.189], [2.103, 8.924, 3.189], [2.103, 10.411, 1.063], [0.0, 5.949, 5.315], [0.0, 7.436, 7.441], [2.103, 8.924, 7.441], [2.103, 10.411, 5.315], [4.207, 0.0, 1.063], [4.207, 1.487, 3.189], [6.31, 2.974, 3.189], [6.31, 4.462, 1.063], [4.207, 0.0, 5.315], [4.207, 1.487, 7.441], [6.31, 2.974, 7.441], [6.31, 4.462, 5.315], [4.207, 5.949, 1.063], [4.207, 7.436, 3.189], [6.31, 8.924, 3.189], [6.31, 10.411, 1.063], [4.207, 5.949, 5.315], [4.207, 7.436, 7.441], [6.31, 8.924, 7.441], [6.31, 10.411, 5.315]]}, "structure_after_relaxing": {"cell_A": [[8.413, 0.0, 0.0], [0.0, 11.898, 0.0], [0.0, 0.0, 8.495]], "symbols": ["Al", "P", "Al", "P", "Al", "Sb", "Al", "Sb", "Al", "Sb", "Al", "P", "Al", "Sb", "Al", "P", "Al", "Sb", "Al", "Sb", "Al", "Sb", "Al", "Sb", "Al", "Sb", "Al", "Sb", "Al", "Sb", "Al", "Sb"], "positions_A": [[0.158, 0.01, 1.2], [0.104, 1.437, 3.152], [1.977, 2.96, 3.047], [2.074, 4.413, 1.104], [0.177, 0.043, 5.157], [0.077, 1.43, 7.448], [2.09, 3.1, 7.594], [2.083, 4.398, 5.288], [0.168, 5.859, 1.066], [0.082, 7.475, 3.153], [2.096, 9.178, 3.184], [2.066, 10.445, 1.088], [0.029, 5.995, 5.311], [0.079, 7.476, 7.47], [2.072, 9.206, 7.432], [2.066, 10.452, 5.279], [4.041, -0.119, 1.073], [4.159, 1.458, 3.162], [6.49, 2.77, 3.17], [6.329, 4.422, 1.092], [4.023, -0.08, 5.297], [4.124, 1.442, 7.456], [6.315, 2.899, 7.436], [6.337, 4.409, 5.271], [4.027, 5.827, 1.089], [4.114, 7.474, 3.154], [6.305, 8.893, 3.162], [6.336, 10.47, 1.084], [4.181, 5.958, 5.29], [4.119, 7.476, 7.467], [6.324, 8.933, 7.455], [6.334, 10.464, 5.284]]}}, "superlattice_before_relaxing": {"cell_A": [[8.413, 0.0, 0.0], [0.0, 11.898, 0.0], [0.0, 0.0, 34.264]], "symbols": ["Cd", "S", "Cd", "S", "Cd", "S", "Cd", "S", "Cd", "S", "Cd", "S", "Cd", "Te", "Cd", "S", "Cd", "S", "Cd", "S", "Cd", "Te", "Cd", "Te", "Cd", "S", "Cd", "S", "Cd", "Te", "Cd", "S", "Cd", "S", "Cd", "S", "Cd", "S", "Cd", "S", "Cd", "S", "Cd", "S", "Cd", "Te", "Cd", "S", "Cd", "S", "Cd", "S", "Cd", "Te", "Cd", "Te", "Cd", "S", "Cd", "S", "Cd", "Te", "Cd", "S", "Al", "P", "Al", "P", "Al", "Sb", "Al", "Sb", "Al", "Sb", "Al", "P", "Al", "Sb", "Al", "P", "Al", "Sb", "Al", "Sb", "Al", "Sb", "Al", "Sb", "Al", "Sb", "Al", "Sb", "Al", "Sb", "Al", "Sb", "Al", "P", "Al", "P", "Al", "Sb", "Al", "Sb", "Al", "Sb", "Al", "P", "Al", "Sb", "Al", "P", "Al", "Sb", "Al", "Sb", "Al", "Sb", "Al", "Sb", "Al", "Sb", "Al", "Sb", "Al", "Sb", "Al", "Sb"], "positions_A": [[0.015, 0.023, 1.09], [0.036, 1.413, 3.214], [2.088, 2.91, 3.234], [2.08, 4.392, 1.153], [8.411, 0.068, 5.382], [0.045, 1.417, 7.578], [1.97, 3.121, 7.559], [2.08, 4.382, 5.325], [0.005, 5.866, 1.249], [0.02, 7.482, 3.198], [2.091, 8.939, 3.228], [2.063, 10.431, 1.171], [0.145, 6.015, 5.234], [0.019, 7.459, 7.594], [2.106, 9.278, 7.556], [2.065, 10.45, 5.302], [4.198, 11.763, 1.238], [4.163, 1.432, 3.21], [6.313, 2.754, 3.104], [6.328, 4.408, 1.177], [4.212, 11.816, 5.23], [4.175, 1.414, 7.576], [6.461, 2.982, 7.728], [6.326, 4.388, 5.338], [4.196, 5.833, 1.231], [4.185, 7.475, 3.2], [6.321, 8.9, 3.241], [6.351, 10.43, 1.17], [4.054, 5.98, 5.248], [4.189, 7.458, 7.594], [6.309, 9.243, 7.546], [6.35, 10.444, 5.299], [0.015, 0.023, 9.727], [0.036, 1.413, 11.852], [2.088, 2.91, 11.872], [2.08, 4.392, 9.79], [8.411, 0.068, 14.019], [0.045, 1.417, 16.216], [1.97, 3.121, 16.196], [2.08, 4.382, 13.963], [0.005, 5.866, 9.886], [0.02, 7.482, 11.836], [2.091, 8.939, 11.865], [2.063, 10.431, 9.808], [0.145, 6.015, 13.872], [0.019, 7.459, 16.231], [2.106, 9.278, 16.194], [2.065, 10.45, 13.94], [4.198, 11.763, 9.876], [4.163, 1.432, 11.848], [6.313, 2.754, 11.742], [6.328, 4.408, 9.815], [4.212, 11.816, 13.868], [4.175, 1.414, 16.214], [6.461, 2.982, 16.365], [6.326, 4.388, 13.975], [4.196, 5.833, 9.868], [4.185, 7.475, 11.838], [6.321, 8.9, 11.878], [6.351, 10.43, 9.808], [4.054, 5.98, 13.886], [4.189, 7.458, 16.231], [6.309, 9.243, 16.183], [6.35, 10.444, 13.936], [0.158, 0.01, 18.474], [0.104, 1.437, 20.427], [1.977, 2.96, 20.322], [2.074, 4.413, 18.379], [0.177, 0.043, 22.431], [0.077, 1.43, 24.722], [2.09, 3.1, 24.869], [2.083, 4.398, 22.563], [0.168, 5.859, 18.341], [0.082, 7.475, 20.427], [2.096, 9.178, 20.459], [2.066, 10.445, 18.362], [0.029, 5.995, 22.586], [0.079, 7.476, 24.745], [2.072, 9.206, 24.707], [2.066, 10.452, 22.554], [4.041, 11.779, 18.347], [4.159, 1.458, 20.437], [6.49, 2.77, 20.445], [6.329, 4.422, 18.367], [4.023, 11.818, 22.572], [4.124, 1.442, 24.731], [6.315, 2.899, 24.711], [6.337, 4.409, 22.546], [4.027, 5.827, 18.363], [4.114, 7.474, 20.429], [6.305, 8.893, 20.437], [6.336, 10.47, 18.359], [4.181, 5.958, 22.565], [4.119, 7.476, 24.742], [6.324, 8.933, 24.73], [6.334, 10.464, 22.559], [0.158, 0.01, 26.969], [0.104, 1.437, 28.922], [1.977, 2.96, 28.816], [2.074, 4.413, 26.874], [0.177, 0.043, 30.926], [0.077, 1.43, 33.217], [2.09, 3.1, 33.363], [2.083, 4.398, 31.057], [0.168, 5.859, 26.835], [0.082, 7.475, 28.922], [2.096, 9.178, 28.954], [2.066, 10.445, 26.857], [0.029, 5.995, 31.081], [0.079, 7.476, 33.24], [2.072, 9.206, 33.201], [2.066, 10.452, 31.049], [4.041, 11.779, 26.842], [4.159, 1.458, 28.931], [6.49, 2.77, 28.94], [6.329, 4.422, 26.861], [4.023, 11.818, 31.066], [4.124, 1.442, 33.225], [6.315, 2.899, 33.205], [6.337, 4.409, 31.04], [4.027, 5.827, 26.858], [4.114, 7.474, 28.923], [6.305, 8.893, 28.931], [6.336, 10.47, 26.854], [4.181, 5.958, 31.06], [4.119, 7.476, 33.237], [6.324, 8.933, 33.225], [6.334, 10.464, 31.053]]}, "superlattice_after_relaxing": {"cell_A": [[8.413, 0.0, 0.0], [0.0, 11.898, 0.0], [0.0, 0.0, 34.264]], "symbols": ["Cd", "S", "Cd", "S", "Cd", "S", "Cd", "S", "Cd", "S", "Cd", "S", "Cd", "Te", "Cd", "S", "Cd", "S", "Cd", "S", "Cd", "Te", "Cd", "Te", "Cd", "S", "Cd", "S", "Cd", "Te", "Cd", "S", "Cd", "S", "Cd", "S", "Cd", "S", "Cd", "S", "Cd", "S", "Cd", "S", "Cd", "Te", "Cd", "S", "Cd", "S", "Cd", "S", "Cd", "Te", "Cd", "Te", "Cd", "S", "Cd", "S", "Cd", "Te", "Cd", "S", "Al", "P", "Al", "P", "Al", "Sb", "Al", "Sb", "Al", "Sb", "Al", "P", "Al", "Sb", "Al", "P", "Al", "Sb", "Al", "Sb", "Al", "Sb", "Al", "Sb", "Al", "Sb", "Al", "Sb", "Al", "Sb", "Al", "Sb", "Al", "P", "Al", "P", "Al", "Sb", "Al", "Sb", "Al", "Sb", "Al", "P", "Al", "Sb", "Al", "P", "Al", "Sb", "Al", "Sb", "Al", "Sb", "Al", "Sb", "Al", "Sb", "Al", "Sb", "Al", "Sb", "Al", "Sb"], "positions_A": [[0.004, -0.172, 1.02], [0.034, 1.203, 3.181], [2.096, 2.697, 3.176], [2.112, 4.308, 1.13], [8.417, -0.106, 5.373], [0.043, 1.224, 7.58], [1.972, 2.927, 7.525], [2.073, 4.171, 5.273], [0.013, 5.844, 1.029], [0.034, 7.294, 3.149], [2.096, 8.77, 3.094], [2.107, 10.232, 0.926], [0.144, 5.819, 5.185], [0.02, 7.253, 7.552], [2.107, 9.078, 7.489], [2.061, 10.254, 5.211], [4.206, 11.724, 1.011], [4.17, 1.22, 3.14], [6.314, 2.565, 2.944], [6.3, 4.306, 1.021], [4.208, 11.63, 5.18], [4.172, 1.214, 7.537], [6.453, 2.797, 7.636], [6.329, 4.177, 5.213], [4.192, 5.902, 1.019], [4.172, 7.293, 3.191], [6.317, 8.674, 3.249], [6.307, 10.213, 1.138], [4.052, 5.767, 5.22], [4.189, 7.249, 7.567], [6.309, 9.037, 7.497], [6.354, 10.263, 5.262], [0.024, -0.173, 9.745], [0.032, 1.19, 11.903], [2.085, 2.691, 11.854], [2.081, 4.185, 9.773], [8.439, -0.164, 14.095], [0.149, 1.262, 16.35], [1.976, 3.163, 16.312], [2.077, 4.175, 13.939], [0.007, 5.67, 9.858], [0.017, 7.28, 11.822], [2.087, 8.752, 11.883], [2.063, 10.211, 9.78], [0.139, 5.788, 13.846], [0.093, 7.327, 16.178], [2.087, 9.298, 16.466], [2.069, 10.205, 14.021], [4.188, 11.572, 9.849], [4.168, 1.219, 11.842], [6.317, 2.56, 11.698], [6.329, 4.201, 9.753], [4.19, 11.593, 13.869], [4.106, 1.316, 16.16], [6.484, 2.783, 16.385], [6.319, 4.17, 13.952], [4.195, 5.638, 9.861], [4.184, 7.274, 11.844], [6.321, 8.708, 11.812], [6.349, 10.24, 9.751], [4.048, 5.774, 13.899], [4.108, 7.318, 16.231], [6.313, 9.06, 16.127], [6.35, 10.253, 13.868], [0.142, 0.239, 18.441], [0.089, 1.62, 20.441], [1.962, 3.132, 20.389], [2.04, 4.545, 18.452], [0.168, 0.21, 22.442], [0.071, 1.615, 24.729], [2.089, 3.281, 24.913], [2.085, 4.592, 22.612], [0.148, 5.964, 18.423], [0.078, 7.665, 20.439], [2.086, 9.369, 20.575], [2.04, 10.703, 18.583], [0.025, 6.182, 22.604], [0.08, 7.661, 24.766], [2.075, 9.386, 24.767], [2.067, 10.636, 22.64], [4.05, 11.916, 18.438], [4.168, 1.661, 20.469], [6.499, 2.956, 20.559], [6.343, 4.534, 18.468], [4.026, 11.999, 22.594], [4.126, 1.625, 24.753], [6.312, 3.088, 24.783], [6.33, 4.607, 22.631], [4.026, 5.869, 18.443], [4.115, 7.664, 20.4], [6.311, 9.094, 20.431], [6.355, 10.659, 18.341], [4.181, 6.16, 22.561], [4.123, 7.659, 24.752], [6.325, 9.12, 24.782], [6.327, 10.629, 22.588], [0.156, 0.197, 26.977], [0.109, 1.627, 28.921], [1.976, 3.163, 28.874], [2.073, 4.599, 26.914], [0.163, 0.243, 30.914], [0.019, 1.596, 33.195], [2.099, 3.151, 33.41], [2.077, 4.574, 31.151], [0.168, 6.042, 26.855], [0.094, 7.658, 28.939], [2.098, 9.373, 28.975], [2.067, 10.637, 26.89], [0.015, 6.177, 31.091], [0.017, 7.651, 33.236], [2.087, 9.243, 33.086], [2.067, 10.652, 31.057], [4.043, 11.966, 26.865], [4.153, 1.65, 28.946], [6.491, 2.94, 28.999], [6.329, 4.608, 26.932], [4.038, 12.011, 31.075], [4.194, 1.615, 33.231], [6.32, 3.14, 33.311], [6.343, 4.582, 31.099], [4.027, 6.01, 26.865], [4.108, 7.657, 28.925], [6.309, 9.064, 29.016], [6.335, 10.646, 26.925], [4.195, 6.116, 31.04], [4.19, 7.658, 33.169], [6.321, 9.166, 33.362], [6.339, 10.655, 31.142]]}, "run_times": ["HSE06 levels of the 32-atom cell in our DFT code (32 atoms): 105 s on 16 vCPUs (Intel Xeon)."]}